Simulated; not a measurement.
{"formula": "InGe2TaO8", "space_group": "I-4m2", "property": "relaxed structure and formation energy", "method": {"name": "r²SCAN", "program": "dft", "known_error": "On oxides and halides in our tests, it missed measured formation enthalpies by 0.07 eV per atom and volumes by 1% on average. Its competing phases and elements may have used any of our builds. Put on one zero, their energies agreed within 0.13 meV per atom in nine of ten, but about one magnetic run in fifty ended in another state."}, "notes": ["A learned potential took the relaxation's first steps, and DFT finished it. No distortion of lower symmetry was looked for, except any that an order of spins or orbitals brings, so the crystal may be unstable against one.", "The values with spin–orbit coupling rest on a further run, with no atom moved. All the others leave it out.", "The hull is built from a list of measured and predicted phases of these elements, in the same method. Most of those were relaxed by a learned potential and then loosely by DFT, which in a few left the potential's cell as it was.", "In our tests the cohesive energies of 22 transition metals missed by 0.4 eV per atom on average, and a compound carries its elements' errors in proportion.", "A label such as Ge1 counts that element's sites, in the structure's order.", "Our list of phases has no other structure of this formula, so none was compared.", "In a wide-gap oxide of Ti, V, Nb, Ta, Mo or W, the gap in r²SCAN is typically 0 to 15% below the measured edge of absorption, by our tests."], "structure": {"cell": {"a": 6.61, "c": 6.259}, "sites": [["In", "2a", 0, 0, 0], ["Ge", "2b", 0, 0, 0.5], ["Ge", "2c", 0, 0.5, 0.25], ["Ta", "2d", 0, 0.5, 0.75], ["O", "8i", 0.199, 0, 0.317], ["O", "8i", 0.3191, 0, 0.9537]], "relaxed_in": "r²SCAN", "before_relaxation": {"source": "a calculated one from the Alexandria database", "space_group": "I-4m2", "cell": {"a": 6.689, "c": 6.32}, "sites": [["In", "2a", 0, 0, 0], ["Ge", "2b", 0, 0, 0.5], ["Ge", "2c", 0, 0.5, 0.25], ["Ta", "2d", 0, 0.5, 0.75], ["O", "8i", 0.1987, 0, 0.3161], ["O", "8i", 0.3201, 0, 0.9552]]}}, "values": {"formation_energy_eV_per_atom": -2.133, "energy_above_hull_meV_per_atom": 92, "cohesive_energy_eV_per_atom": 5.54, "band_gap_eV": 4.19, "gap_is_direct": true, "least_direct_gap_eV": 4.19, "density_g_per_cm3": 6.91, "volume_Å3_per_atom": 11.39, "magnetic_order": "none", "formation_energy_with_spin_orbit_eV_per_atom": -2.13, "band_gap_with_spin_orbit_eV": 4.19, "least_direct_gap_with_spin_orbit_eV": 4.19, "dimensions_of_bonding": 3, "is_polar": false, "nearest_neighbours_Å": {"Ge–O": 1.74, "Ta–O": 2.03, "In–O": 2.13}, "neighbours": {"In": "8 O (4 at 2.13 and 4 at 2.38 Å)", "Ge1": "4 O at 1.74 Å [GeO₄ tetrahedron, angles 98 to 116°]", "Ge2": "4 O at 1.75 Å [GeO₄, with angles of 86 and 122°]", "Ta": "8 O (4 at 2.03 and 4 at 2.21 Å)", "O1": "1 Ge at 1.74 Å, 1 Ta at 2.03 Å (Ge–O–Ta 151°) and 1 In at 2.38 Å", "O2": "1 Ge at 1.75 Å, 1 In at 2.13 Å and 1 Ta at 2.21 Å"}, "shortest_distances_of_other_pairs_Å": {"In–Ge": 3.13, "Ge–Ta": 3.13, "In–Ta": 3.66, "Ge–Ge": 3.66}, "lowest_mixture_of_other_formulas": [{"formula": "GeO2", "space_group": "P4_2/mnm", "share_of_atoms": 0.5, "formation_energy_eV_per_atom": -1.818, "structure_is_from": "the Materials Project"}, {"formula": "InTaO4", "space_group": "P2/c", "share_of_atoms": 0.5, "formation_energy_eV_per_atom": -2.632, "structure_is_from": "the Materials Project"}], "energy_above_that_mixture_meV_per_atom": 92}, "notes_on_the_results": {"notes": ["Through its 8 O, In shares edges with 2 Ge and 4 Ta, and corners with 4 Ge. Through its 4 O, Ge1 shares edges with 2 In, and corners with 4 Ta. Through its 4 O, Ge2 shares edges with 2 Ta, and corners with 4 In. Through its 8 O, Ta shares edges with 4 In and 2 Ge, and corners with 4 Ge.", "The formation energy is relative to tetragonal In, diamond Ge, bcc Ta and O₂ molecules.", "No moments survive from a start with parallel spins.", "The band gap is direct, at Γ. The valence bands are as high at a point near k = (0, 0, 0.21), to within 0.01 eV. Here k is in the reciprocal axes of the conventional cell."]}, "run_times": {"relaxation_and_ground_state": ["The learned potential PET-MAD, first guess at the structure, which DFT may not use (12 atoms): 15 s on 4 vCPUs (AMD EPYC).", "r²SCAN single point, 3 runs (12 atoms): from 6 s (45 k-points) to 11 s (256 k-points) on 4 vCPUs (AMD EPYC), summing to 26 s.", "r²SCAN relaxation (12 atoms, 4×4×4 k-mesh, 5 steps): 12 s on 4 vCPUs (AMD EPYC).", "r²SCAN single point with band energies, 2 runs (12 atoms, 4×4×4 k-mesh): 10 s (bands at 22 k-points) and 14 s (bands at 59 k-points) on 4 vCPUs (AMD EPYC).", "r²SCAN+SOC single point with band energies (12 atoms, 45 k-points, bands at 8 k-points): 13 s on 4 vCPUs (AMD EPYC).", "Together these used 6.0 vCPU-minutes."]}}